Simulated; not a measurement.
{"formula": "CdO", "space_group": "P3m1", "property": "relaxed structure and formation energy", "method": {"name": "r²SCAN", "program": "dft", "known_error": "On oxides and halides in our tests, it missed measured formation enthalpies by 0.07 eV per atom and volumes by 1% on average. Its competing phases and elements may have used any of our builds. Put on one zero, their energies agreed within 0.13 meV per atom in nine of ten, but about one magnetic run in fifty ended in another state."}, "notes": ["A learned potential took the relaxation's first steps, and DFT finished it. No distortion of lower symmetry was looked for, except any that an order of spins or orbitals brings, so the crystal may be unstable against one.", "The hull is built from a list of measured and predicted phases of these elements, in the same method. Most of those were relaxed by a learned potential and then loosely by DFT, which in a few left the potential's cell as it was.", "A label such as Cd1 counts that element's sites, in the structure's order.", "The formation energy is relative to hcp Cd and O₂ molecules.", "The gap of an oxide of Zn, Cd, In or tetravalent Sn in r²SCAN is often half the real one."], "caution": "Some of these results are doubtful; see the notes after them.", "values": {"formation_energy_eV_per_atom": -1.173, "energy_above_hull_meV_per_atom": 84, "cohesive_energy_eV_per_atom": 3.13, "band_gap_eV": 0.12, "gap_is_direct": true, "least_direct_gap_eV": 0.12, "density_g_per_cm3": 6.54, "volume_Å3_per_atom": 16.3, "magnetic_order": "none", "dimensions_of_bonding": 3, "is_polar": true, "nearest_neighbours_Å": {"Cd–O": 2.19}, "neighbours": {"Cd1, Cd2, Cd3, Cd4, Cd5 and Cd6": "4 O at 2.19 to 2.21 Å [CdO₄ tetrahedron]", "O1, O2, O3, O4, O5 and O6": "4 Cd at 2.19 to 2.21 Å"}, "shortest_distances_of_other_pairs_Å": {"Cd–Cd": 3.55}, "lowest_mixture_of_other_formulas": [{"formula": "Cd4O3", "space_group": "R-3m", "share_of_atoms": 0.7, "formation_energy_eV_per_atom": -1.024, "structure_is_from": "Alexandria"}, {"formula": "CdO2", "space_group": "Pa-3", "share_of_atoms": 0.3, "formation_energy_eV_per_atom": -0.67, "structure_is_from": "the Materials Project"}], "energy_above_that_mixture_meV_per_atom": -255}, "measured": ["Measured on CdO (phase not stated): band gap 0.84 eV (low-temperature data where available).", "Measured on CdO (Fm-3m): cohesive energy 148 kcal/mol, or 3.21 eV per atom.", "Measured on CdO (rocksalt, Fm-3m): cohesive energy 3.2 eV per atom.", "Measured on CdO (Fm-3m): cohesive energy 148 kcal/mol, or 3.21 eV per atom (six-coordinate structure).", "Measured on CdO (monteponite, Fm-3m): density 8.2386 g/cm³ (X-ray).", "Measured on CdO (Fm-3m): density 8.15 g/cm³ (293 K, crystalline).", "Measured on CdO (rock-salt, Fm-3m): density 8.15 g/cm³.", "Measured on CdO (rock-salt): formation enthalpy -257 kJ/mol (298 K).", "Measured on CdO (NaCl structure, Fm-3m): formation enthalpy -61 kcal/mol, or -1.32 eV/atom.", "Measured on CdO (monteponite, Fm-3m): formation enthalpy -258.2 kJ/mol.", "Measured on CdO (Fm-3m): optical gap 2.5 eV.", "Measured on CdO (Fm-3m): optical gap 2.5 eV (direct).", "Measured on CdO (Fm-3m): smallest direct gap 2.3 eV (approximate).", "Measured on CdO (rocksalt, Fm-3m): smallest direct gap 2.35 eV (direct optical gap).", "Measured on CdO (rocksalt, Fm-3m): smallest direct gap 2.3 eV (optical band gap).", "Measured on CdO (Fm-3m): volume 12.94 Å³/atom (diffraction).", "Measured on CdO (Fm-3m): volume 12.95 Å³/atom (diffraction)."], "structure": {"cell": {"a": 3.618, "c": 17.248}, "sites": [["Cd", "1a", 0, 0, 0], ["Cd", "1a", 0, 0, 0.3329], ["Cd", "1a", 0, 0, 0.6662], ["Cd", "1b", "1/3", "2/3", 0.1667], ["Cd", "1b", "1/3", "2/3", 0.4991], ["Cd", "1c", "2/3", "1/3", 0.8329], ["O", "1a", 0, 0, 0.2051], ["O", "1a", 0, 0, 0.5379], ["O", "1a", 0, 0, 0.8716], ["O", "1b", "1/3", "2/3", 0.0389], ["O", "1b", "1/3", "2/3", 0.3713], ["O", "1c", "2/3", "1/3", 0.7051]], "relaxed_in": "r²SCAN", "before_relaxation": {"source": "a calculated one from the Alexandria database", "space_group": "P3m1", "cell": {"a": 3.668, "c": 17.626}, "sites": [["Cd", "1a", 0, 0, 0], ["Cd", "1a", 0, 0, 0.333], ["Cd", "1a", 0, 0, 0.6662], ["Cd", "1b", "1/3", "2/3", 0.1667], ["Cd", "1b", "1/3", "2/3", 0.4991], ["Cd", "1c", "2/3", "1/3", 0.8328], ["O", "1a", 0, 0, 0.2059], ["O", "1a", 0, 0, 0.5387], ["O", "1a", 0, 0, 0.8726], ["O", "1b", "1/3", "2/3", 0.0398], ["O", "1b", "1/3", "2/3", 0.3721], ["O", "1c", "2/3", "1/3", 0.706]]}}, "notes_on_the_results": {"notes": ["With a gap as narrow as this crystal's, r²SCAN can put the wrong valley lowest, as it does in Ge.", "Through its 4 O, each Cd shares corners with 12 Cd (Cd–O–Cd 108 to 111°).", "The crystal lies 84 meV per atom above another structure of this formula, a measured one (COD 9006671) in space group Fm-3m. That structure has a formation energy of −1.257 eV per atom and 13.0 Å³ per atom, and is listed with 2 atoms in its primitive cell. On its own mesh of k-points, that structure's gap is 0.1 eV in r²SCAN (a full calculation, which looks between those k-points, may find it up to 1 eV narrower, or closed).", "No moments survive from a start with parallel spins.", "The band gap is direct, at Γ."]}, "run_times": {"relaxation_and_ground_state": ["The learned potential PET-MAD, first guess at the structure, which DFT may not use (12 atoms): 10 s on 4 vCPUs (Intel Xeon).", "r²SCAN single point, 5 runs (12 atoms): from 11 s (98 k-points, light settings) to 25 s (288 k-points) on 4 vCPUs (AMD EPYC), summing to 92 s.", "r²SCAN relaxation (12 atoms, 144 k-points, 6 steps): 6 s on 16 vCPUs (AMD EPYC).", "r²SCAN single point with band energies (12 atoms, 144 k-points, bands at 111 k-points): 13 s on 16 vCPUs (AMD EPYC).", "r²SCAN single point with band energies (12 atoms, 144 k-points, bands at 4 k-points): 12 s on 4 vCPUs (AMD EPYC).", "Together these used 13 vCPU-minutes."]}}